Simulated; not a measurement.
{"formula": "ScCo2", "space_group": "Fd-3m", "property": "relaxed structure and ground state", "method": {"name": "BEEF-vdW", "program": "VASP 6.6.1", "in_general": "The crystal is relaxed with density functional theory in VASP, a plane-wave PAW code, using BEEF-vdW, a nonlocal van der Waals functional that was trained on molecules, solids and surfaces, with spin. DFT starts from a learned potential's guess (PET-MAD or PET-OMat) where that lies near the starting structure, and from the starting structure too where the guess goes far. A few collinear magnetic orders are tried wherever a moment survives, and the relaxation keeps the starting symmetry unless such an order lowers it. All this is at 0 K, for perfectly ordered crystals, without zero-point energy, spin–orbit coupling or a Hubbard U. VASP gives the energies, forces and stresses, and our own optimiser moves the atoms and the cell, with the stress corrected for the finite cutoff."}, "values": {"volume_Å3_per_atom": 13.93, "density_g_per_cm3": 6.47, "formation_energy_eV_per_atom": -0.338, "band_gap_eV": 0.0, "magnetic_order": "ferromagnetic", "net_spin_moment_μB_per_formula_unit": 1.89, "largest_atomic_spin_moment_μB": 1.28}, "structure": {"origin_choice": 2, "cell": {"a": 6.94}, "sites": [["Sc", "8a", 0.125, 0.125, 0.125], ["Co", "16d", 0.5, 0.5, 0.5]], "relaxed_in": "BEEF-vdW", "starting_structure": "a measured one from the Crystallography Open Database", "before_relaxation": {"space_group": "Fd-3m", "origin_choice": 2, "cell": {"a": 6.89}, "sites": [["Sc", "8a", 0.125, 0.125, 0.125], ["Co", "16d", 0.5, 0.5, 0.5]]}}, "measured": ["Measured at an unlisted temperature: a = 6.890 Å (Voprosy Teorii i Primeneniya Redkozem Metal., Akad. Nauk SSSR 1983, 153, 1964; COD 1524430). The relaxed volume is 2.2% larger."], "notes_on_the_results": {"notes": ["Relaxed ScCo₂: space group Fd-3m, 6 atoms in the primitive cell, 13.93 Å³ per atom, 6.47 g/cm³", "Neighbours: Sc has 12 Co at 2.88 Å and 4 Sc at 3.01 Å. Co has 6 Co at 2.45 Å and 6 Sc at 2.88 Å [icosahedron].", "Formation energy: −0.338 eV per atom, from hcp Sc (space group P6_3/mmc, ferromagnetic in BEEF-vdW, unlike the real metal) and ferromagnetic hcp Co (space group P6_3/mmc).", "Magnetism: ferromagnetic, with a net moment of 1.89 μB per formula unit (μ₀M = 0.526 T). The moments within atomic spheres, whose radii are about 0.4 of each atom's shortest bond and so grow with it, are Sc −0.32, Co 1.28 μB. The opposed moments on Sc are too small to count in the order's name, and over 0.5 μB they would make it ferrimagnetic.", "This is the lowest state found from seven collinear starts. On the structure relaxed from parallel spins, rougher runs with fewer k-points give the states these energies in meV per Co, by the share of Co–Co pairs that are opposed: parallel, 0; none at 2.45 Å and half at 4.25 Å (1.2 μB on only 3/4 of the Co), +40; 1/3 at 2.45 Å and 2/3 at 4.25 Å (0.9 μB on Co), +56; no moments, +72. With each relaxed and with the full k-points, the best other state lies 33 meV per Co higher.", "Band gap (BEEF-vdW): none, so it is a metal. The density of states at the Fermi level, averaged over about 0.1 eV, is 0.96 per eV per atom. Its spin polarisation is 64%, in favour of the minority spin."]}, "run_times": {"this_calculation": ["VASP, BEEF-vdW single point, 12 runs: from 27 s (6 atoms, 4×4×4 k-mesh, spin-polarised, light settings) to 13 min (12 atoms, 256 k-points, spin-polarised, light settings) on 16 vCPUs, summing to 48 min.", "The learned potential PET-OMat, finite-difference Hessian to precondition DFT's relaxation, 2 runs: 8 s (6 atoms) and 8 s (12 atoms) on 4 vCPUs (AMD EPYC).", "VASP, BEEF-vdW relaxation, 2 runs (spin-polarised): 3.8 min (6 atoms, 6×6×6 k-mesh, 3 steps) and 18 min (12 atoms, 108 k-points, 4 steps) on 16 vCPUs (AMD EPYC).", "VASP, BEEF-vdW single point with band energies (6 atoms, 8×8×8 k-mesh, bands at 68 k-points, spin-polarised): 3.2 min on 16 vCPUs (AMD EPYC).", "Together these used 20 vCPU-hours."]}}